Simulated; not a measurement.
{"formula": "Na5LuMo4O16", "space_group": "I4_1/a", "property": "elastic stiffness", "method": {"name": "r²SCAN, from the stresses under strains of about 1% with the atoms relaxed, at 0 K", "program": "dft", "known_error": "In our tests of r²SCAN on semiconductors and insulators without moments, the bulk modulus was typically 6% from the measured one (167 crystals), and the shear modulus 4%, mostly too high (57)."}, "notes": ["The constants are the independent ones, in Voigt's notation, with x along a and y in the plane of a and b.", "The first three moduli are a polycrystal's, as Hill's means of Reuss's and Voigt's bounds, and they give the sound speeds and the Debye temperature. The hydrostatic bulk modulus is a single crystal's, in the limit of zero pressure. The minimum conductivity is Cahill's estimate of what vibrations alone would carry in the same solid fully disordered, at high temperature, and isn't the crystal's.", "An elastically stable crystal can still have unstable vibrations.", "The remaining notes are on the crystal's structure and ground state.", "In a wide-gap oxide of Ti, V, Nb, Ta, Mo or W, the gap in r²SCAN is typically 0 to 15% below the measured edge of absorption, by our tests."], "structure": {"origin_choice": 2, "cell": {"a": 11.32, "c": 11.279}, "sites": [["Na", "4a", 0, 0.25, 0.125], ["Na", "16f", 0.1196, 0.0454, 0.8445], ["Lu", "4b", 0, 0.25, 0.625], ["Mo", "16f", 0.0924, 0.0676, 0.3646], ["O", "16f", 0.0311, 0.3976, 0.2756], ["O", "16f", 0.061, 0.3619, 0.7867], ["O", "16f", 0.0812, 0.4271, 0.5605], ["O", "16f", 0.1803, 0.4655, 0.9785]], "relaxed_in": "r²SCAN", "starting_structure": "a measured one from the Crystallography Open Database"}, "values": {"bulk_modulus_GPa": 57.8, "shear_modulus_GPa": 24.7, "young_modulus_GPa": 64.8, "poisson_ratio": 0.31, "elastically_stable": true, "elastic_constants_GPa": {"C11": 97.1, "C12": 35.8, "C13": 42.0, "C33": 86.4, "C44": 24.7, "C66": 23.1, "C16": -7.6}, "density_g_per_cm3": 4.27, "hydrostatic_bulk_modulus_GPa": 57.8, "bulk_modulus_bounds_GPa": [57.8, 57.8], "shear_modulus_bounds_GPa": [24.1, 25.2], "universal_anisotropy_index": 0.23, "bulk_over_shear_modulus": 2.34, "young_moduli_along_x_y_z_GPa": [69.9, 69.9, 59.9], "linear_compressibilities_along_x_y_z_per_TPa": [5.58, 5.58, 6.15], "longitudinal_sound_speed_km_per_s": 4.61, "transverse_sound_speed_km_per_s": 2.4, "mean_sound_speed_km_per_s": 2.69, "debye_temperature_K": 333, "minimum_lattice_thermal_conductivity_W_per_m_K": 0.91}, "ground_state": {"method": "r²SCAN", "program": "dft", "energy_above_hull_meV_per_atom": 0, "magnetic_order": "none"}, "run_times": {"this_property": ["r²SCAN relaxation in a fixed cell for the elastic constants, 5 runs (52 atoms, 3×3×3 k-mesh): from 23 s (3 steps) to 60 s (5 steps) on 16 vCPUs, summing to 3.4 min."]}}